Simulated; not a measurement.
{"formula": "C6H11NO4", "space_group": "C2", "property": "Bader charges", "method": {"name": "r²SCAN+rVV10, with Bader's analysis of the density", "program": "our DFT code", "known_error": "In our tests on over 100 crystals, our DFT code's and VASP's mean charges of an element differed by 0.01 e in the median, and by about 0.3 e at most, in perchlorates, where our DFT code's match a calculation with all the electrons."}, "notes": ["Sites are numbered by element in the order of the structure's list, and are given only where an element's atoms differ by 0.05 e or more.", "A Bader charge is not an oxidation state: in a salt it's usually smaller, and in an alloy it also counts how the atoms share the space.", "Our own script averages the atoms' charges, and gives any maximum of the density on a bond between two like atoms of a non-metal or metalloid to those atoms.", "The remaining notes are on the crystal's structure and ground state.", "In a crystal of molecules, the gap in r²SCAN+rVV10 was typically 35 to 45% narrower than by G₀W₀ in our tests."], "values": {"mean_charges_e": {"C": 0.69, "H": 0.18, "O": -1.24, "N": -1.18}, "charges_of_unlike_sites_e": {"C1": 0.0, "C2": 0.03, "C3": 1.63, "C4": 0.3, "C5": 0.4, "C6": 1.75, "H1": 0.52, "H2": 0.49, "H3": 0.08, "H4": 0.02, "H5": 0.09, "H6": 0.05, "H7": 0.52, "H8": 0.06, "H9": 0.05, "H10": 0.08, "H11": 0.06, "O1": -1.24, "O2": -1.28, "O3": -1.28, "O4": -1.15}, "mean_basin_volumes_Å3": {"C": 7.1, "H": 5.0, "O": 16.9, "N": 12.4}}, "structure": {"cell": {"a": 10.206, "b": 4.518, "c": 15.824, "beta": 102.1}, "sites": [["C", "4c", 0.051, 0, 0.2739], ["C", "4c", 0.0849, 0.1328, 0.7665], ["C", "4c", 0.1264, 0.1833, 0.3475], ["C", "4c", 0.1524, 0.9762, 0.8496], ["C", "4c", 0.1596, 0.7978, 0.5697], ["C", "4c", 0.2162, 0.6299, 0.1101], ["H", "4c", -0.0049, 0.806, 0.9011], ["H", "4c", 0.0099, 0.1787, 0.9087], ["H", "4c", 0.04, 0.7776, 0.2993], ["H", "4c", 0.0715, 0.3656, 0.7814], ["H", "4c", 0.0581, 0.727, 0.5696], ["H", "4c", 0.1148, -0.0226, 0.2269], ["H", "4c", 0.1205, -0.0432, 0.9757], ["H", "4c", 0.1715, 1.0352, 0.5815], ["H", "4c", 0.1517, 0.1268, 0.721], ["H", "4c", 0.1731, 0.7445, 0.8387], ["H", "4c", 0.1866, 0.7402, 0.5087], ["O", "4c", 0.0764, 0.3548, 0.3906], ["O", "4c", 0.1088, 0.5195, 0.1236], ["O", "4c", 0.2263, 0.863, 0.0689], ["O", "4c", 0.2416, 0.6338, 0.6397], ["N", "4c", 0.0632, -0.0161, 0.9131]], "relaxed_in": "r²SCAN+rVV10", "starting_structure": "a measured one from the Crystallography Open Database"}, "ground_state": {"method": "r²SCAN+rVV10", "program": "our DFT code", "energy_above_hull_meV_per_atom": 137, "magnetic_order": "none"}, "notes_on_the_results": {"notes": ["The remaining notes are on the crystal's structure and ground state.", "Its volume ends 9% smaller and its cell's c ends 8% shorter than in the measured structure from which it began. The calculation leaves out thermal and zero-point expansion."]}, "run_times": {"this_property": ["Our DFT code, r²SCAN+rVV10 single point with Bader charges (44 atoms, 120 k-points): 33 s on 16 vCPUs (Intel Xeon)."]}}